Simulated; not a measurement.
{"material": "amorphous Ge₂As₃Se₅", "defect": "holes trapped by the film itself, singly and as a closed-shell pair", "method": "These results are calculated by density functional theory, in the hybrid HSE06 unless a key names another functional. The film is modelled by 6 periodic cells, with no surface, which were chosen from 10 for a low energy and a wide gap. First a learned NEP potential quenched them from the melt at about 0.5 K/ps under 0.3 GPa, and the learned PET-MAD-S 1.6 annealed those. r²SCAN then aged each by keeping whichever of over 100 local disturbances lowered it, and r²SCAN+rVV10 relaxed it to zero stress. Plain r²SCAN then relaxed its atoms once more. Each site is one cell, with the deepest trap that was found in it at each charge. A pair can lie elsewhere than a single carrier, or switch several bonds, so U needn't be one trap's. A plane-wave PAW code relaxed each charge at fixed volume and spin, first in r²SCAN (500 eV) from distorted starts and from the neighbouring charges' structures, and then in HSE06 (450 eV) from the best of those, at Γ. Spin–orbit coupling and zero-point motion are left out. Charged cells have Kumagai and Oba's correction, and vertical levels that of Gake et al., both in our own code, with the film's dielectric constants from perturbation theory in r²SCAN, at Γ in one to three of its cells.", "known_error": "The cell's size and the search weren't tested for this film. In oxides and nitrides each moved a site's level in HSE06 by about 0.2 eV, which is as large as many of these depths. A pair of carriers is seldom located here, and counts as trapped even where it isn't located.", "check_against_measurements": "Only one quantity was checked in a chalcogenide glass. In As₂Se₃, HSE06's U of a trapped electron or hole averaged −0.39 eV, with a standard deviation of 0.31 over 12 values, against −0.72 for native defects from photoconductivity. That has the right sign, but misses our bar of 0.3 eV, and the measured defects needn't be these.", "definitions": "A level is the Fermi level at which two relaxed charges are equal in energy, whatever barrier lies between them. A vertical level keeps the atoms of its first charge, and has no attraction between electron and hole. Each method's edges are its own highest filled and lowest empty levels of the same cell with nothing added. They can be tail states, and they and the film's own traps can lie on the miscoordinated atoms that a fast quench leaves. U is the level at which a charge gains an electron less that at which it loses one. A carrier counts as spread if under about half of it lies in a sphere of 15 atoms' volume. So small a cell can't hold a shallow, hydrogen-like state. A state with no unpaired electron is spin-restricted. Each method has its own state of each charge, which is the lowest that it found, except that one with a spread carrier has to be 0.7 eV lower to count. Charges that weren't tried can be lower, as the film itself can trap further carriers. A bond is any contact within 0.45 Å of the covalent radii's sum that no third atom bridges at over 80°. An atom's spin or share is that in its Voronoi cell.", "charges_tried": ["+2", "+1", "0"], "site": "5 of 6", "the_host_cells_atoms_by_number_of_bonds_in_r2scan": {"As": {"3": 29, "4": 1}, "Ge": {"3": 3, "4": 17}, "Se": {"1": 1, "2": 46, "3": 3}}, "structure_before_relaxing_made_from_the_r2scan_host": {"lattice_angstrom": [[14.391, -0.14, -0.372], [-0.144, 13.888, 0.066], [-0.38, 0.065, 14.106]], "positions_angstrom": {"As1": [8.66, 11.35, 7.5], "As2": [2.48, 5.3, 7.93], "As3": [3.0, 0.34, 1.13], "As4": [3.12, 10.85, 0.71], "As5": [1.85, 2.69, 5.56], "As6": [11.99, 6.53, 7.78], "As7": [6.16, 4.42, 0.95], "As8": [7.39, 11.2, 0.31], "As9": [11.09, 9.78, 2.82], "As10": [5.56, 4.96, 12.07], "As11": [8.63, 13.39, 0.31], "As12": [7.37, 0.71, 12.37], "As13": [3.68, 4.65, 1.24], "As14": [9.27, 1.41, 11.04], "As15": [12.22, 7.6, 10.04], "As16": [1.13, 12.46, 0.78], "As17": [0.88, 1.05, 3.97], "As18": [0.22, 8.37, 10.2], "As19": [3.37, 6.81, 0.1], "As20": [0.83, 0.26, 8.33], "As21": [4.0, 6.83, 9.21], "As22": [10.7, 11.14, 6.11], "As23": [2.79, 1.25, 7.26], "As24": [3.18, 0.12, 3.65], "As25": [3.19, 5.7, 12.06], "As26": [0.86, 5.23, 9.76], "As27": [5.57, 13.13, 9.37], "As28": [2.09, -1.55, 9.57], "As29": [11.14, 12.99, 0.33], "As30": [2.42, 3.39, 12.69], "Ge31": [7.72, 8.87, 9.63], "Ge32": [3.46, 3.07, 8.95], "Ge33": [13.32, 4.38, 8.03], "Ge34": [7.06, 6.67, 1.34], "Ge35": [0.52, 8.73, 12.63], "Ge36": [2.26, 7.43, 5.16], "Ge37": [11.23, 0.54, 12.34], "Ge38": [-0.21, 9.18, 3.69], "Ge39": [14.09, 3.54, 5.81], "Ge40": [8.17, 8.22, 13.15], "Ge41": [10.41, 3.67, 6.34], "Ge42": [7.9, 0.72, 6.89], "Ge43": [13.41, 11.52, 11.48], "Ge44": [5.3, 7.32, 7.19], "Ge45": [5.63, 5.41, 4.18], "Ge46": [10.81, 4.38, 10.26], "Ge47": [8.0, 12.78, 3.76], "Ge48": [1.47, 11.35, 6.07], "Ge49": [13.1, 2.35, 0.93], "Ge50": [11.97, 4.51, 3.61], "Se51": [12.42, 7.8, 2.33], "Se52": [13.13, 11.14, 3.05], "Se53": [3.05, 11.17, 7.84], "Se54": [1.85, 8.49, 2.9], "Se55": [-0.6, 10.59, 9.71], "Se56": [8.07, 0.72, 2.11], "Se57": [4.66, 2.68, 12.24], "Se58": [12.87, 2.21, 12.68], "Se59": [5.87, 8.26, 13.76], "Se60": [5.8, 9.75, 10.46], "Se61": [6.45, 1.46, 8.64], "Se62": [12.34, 5.69, 11.5], "Se63": [9.08, 10.38, 13.49], "Se64": [11.56, 12.78, 10.75], "Se65": [0.65, 13.22, 12.59], "Se66": [9.2, 3.66, 11.82], "Se67": [6.91, 12.47, 11.3], "Se68": [2.54, 9.98, 12.57], "Se69": [0.93, 2.66, 2.11], "Se70": [9.85, 5.67, 8.45], "Se71": [5.88, 5.38, 9.74], "Se72": [0.58, 6.73, 13.93], "Se73": [11.83, 4.32, 1.25], "Se74": [9.71, 10.14, 9.27], "Se75": [1.31, 2.92, 10.5], "Se76": [14.17, 12.82, 6.17], "Se77": [7.28, 10.79, 2.7], "Se78": [4.29, 8.77, 5.65], "Se79": [3.61, 14.01, 10.41], "Se80": [13.07, 9.85, 13.12], "Se81": [12.08, 2.67, 9.19], "Se82": [9.37, 6.72, 0.75], "Se83": [6.48, 13.12, 5.54], "Se84": [13.98, 5.49, 4.41], "Se85": [5.69, 5.04, 6.46], "Se86": [10.02, 5.38, 4.53], "Se87": [8.38, 2.53, 5.53], "Se88": [3.35, 5.24, 3.55], "Se89": [8.77, 7.26, 11.12], "Se90": [12.0, 0.52, 1.98], "Se91": [12.29, 2.34, 4.7], "Se92": [10.27, 12.77, 4.38], "Se93": [6.65, 3.58, 3.09], "Se94": [7.54, 8.09, 7.38], "Se95": [2.49, 11.64, 3.9], "Se96": [9.58, 13.54, 8.01], "Se97": [0.33, 9.18, 6.1], "Se98": [4.55, 12.74, 0.23], "Se99": [6.63, 7.44, 3.52], "Se100": [10.45, 9.02, 5.02]}}, "gap_in_hse06_ev": 1.5, "gap_in_r2scan_ev": 1.07, "levels": [{"charges": "+2/+1", "above_valence_edge_in_hse06_ev": 0.36, "below_conduction_edge_in_hse06_ev": 1.15, "above_valence_edge_in_r2scan_ev": 0.04}, {"charges": "+1/0", "above_valence_edge_in_hse06_ev": 0.16, "below_conduction_edge_in_hse06_ev": 1.34, "above_valence_edge_in_r2scan_ev": 0.0}, {"charges": "+2/0", "above_valence_edge_in_hse06_ev": 0.26, "below_conduction_edge_in_hse06_ev": 1.24, "above_valence_edge_in_r2scan_ev": 0.02}], "vertical_levels": [{"from_charge": "+2", "to_charge": "+1", "above_valence_edge_in_hse06_ev": 1.01, "below_conduction_edge_in_hse06_ev": 0.49}, {"from_charge": "+1", "to_charge": "+2", "above_valence_edge_in_hse06_ev": -0.29, "below_conduction_edge_in_hse06_ev": 1.79, "notes_on_hse06": ["Here it lies within the valence band."]}, {"from_charge": "+1", "to_charge": "0", "above_valence_edge_in_hse06_ev": 0.58, "below_conduction_edge_in_hse06_ev": 0.93}], "u_by_charge_in_hse06_ev": {"+1": -0.19}, "states_in_hse06": [{"charge": "+2", "unpaired_electrons": 0, "carriers": "paired, and not located", "lowest_of_the_charges_tried_at_fermi_levels": "below 0.26 eV", "correction_included_in_hse06_ev": 0.54, "shortest_new_or_shortened_bonds_of_the_film": ["As7–As10 at 2.47 Å"], "other_minima": [{"uncorrected_energy_over_this_in_hse06_ev": 0.15, "unpaired_electrons": 0}], "unpaired_electrons_tried_in_either_method": [0], "starts": {"HSE06": 2, "r²SCAN": 24}, "largest_force_ev_per_angstrom": 0.028, "relaxed_positions_of_atoms_that_moved_over_0.15_angstrom": {"As1": [8.66, 11.22, 7.41], "As2": [2.35, 5.58, 8.08], "As4": [2.92, 10.85, 0.73], "As7": [5.81, 4.91, 0.98], "As8": [7.45, 11.22, 0.09], "As9": [11.24, 9.8, 2.82], "As10": [5.59, 4.42, 12.68], "As13": [3.4, 4.88, 1.35], "As16": [1.0, 12.5, 0.71], "As19": [3.25, 7.05, 0.24], "As21": [4.29, 6.42, 9.41], "As25": [3.44, 5.7, 12.34], "As26": [0.76, 5.36, 9.96], "As30": [2.22, 3.64, 13.01], "Ge32": [3.08, 3.33, 8.77], "Ge34": [6.93, 7.04, 1.37], "Ge35": [0.5, 8.85, 12.52], "Ge36": [2.17, 7.27, 5.27], "Ge40": [8.06, 8.23, 13.05], "Ge41": [10.11, 3.4, 6.34], "Ge42": [7.81, 0.49, 6.6], "Ge44": [5.43, 6.97, 7.29], "Ge47": [8.09, 12.62, 3.61], "Ge50": [11.85, 4.41, 3.72], "Se52": [13.29, 11.11, 3.09], "Se54": [2.02, 8.45, 3.05], "Se57": [4.29, 2.44, 12.99], "Se59": [5.77, 8.49, 13.7], "Se61": [6.4, 1.3, 8.33], "Se62": [12.34, 5.86, 11.52], "Se63": [9.1, 10.33, 13.3], "Se64": [11.61, 12.9, 10.64], "Se66": [9.32, 3.72, 11.93], "Se67": [7.02, 12.56, 11.24], "Se69": [0.83, 2.66, 2.22], "Se71": [5.16, 4.14, 9.65], "Se72": [0.57, 6.82, 13.78], "Se73": [11.62, 4.19, 1.38], "Se75": [1.42, 3.09, 10.6], "Se76": [14.32, 12.89, 6.22], "Se77": [7.47, 10.67, 2.44], "Se78": [4.24, 8.45, 5.93], "Se82": [9.16, 6.74, 0.72], "Se83": [6.5, 12.76, 5.35], "Se85": [5.88, 4.8, 6.37], "Se86": [9.94, 5.29, 4.69], "Se87": [8.3, 2.22, 5.12], "Se88": [3.35, 5.05, 3.71], "Se89": [8.43, 7.09, 11.07], "Se91": [12.2, 2.3, 4.89], "Se93": [6.7, 3.7, 2.78], "Se96": [9.47, 13.45, 7.88], "Se98": [4.44, 12.67, 0.45], "Se99": [6.31, 7.59, 3.56], "Se100": [10.59, 8.97, 4.97]}}, {"charge": "+1", "unpaired_electrons": 1, "carriers": "bound", "correction_included_in_hse06_ev": 0.14, "atoms_with_most_spin": [{"atom": "Ge32", "spin": 0.25, "bonds": "As at 2.54, As at 2.55, Se at 2.57 Å"}, {"atom": "As2", "spin": 0.16, "bonds": "As at 2.48, As at 2.54, Ge at 2.55 Å"}, {"atom": "Se57", "spin": 0.14, "bonds": "As at 2.40, As at 2.46 Å"}, {"atom": "As23", "spin": 0.11, "bonds": "As at 2.44, As at 2.44, Ge at 2.54 Å"}], "unpaired_electrons_tried_in_either_method": [1], "starts": {"HSE06": 6, "r²SCAN": 10}, "largest_force_ev_per_angstrom": 0.021, "relaxed_positions_of_atoms_that_moved_over_0.15_angstrom": {"As7": [5.9, 4.25, 0.84], "As9": [11.07, 9.86, 2.97], "As10": [5.68, 5.12, 11.9], "As13": [3.46, 4.62, 1.19], "As21": [4.04, 7.05, 9.14], "As30": [2.8, 3.31, 12.48], "Ge32": [3.32, 3.13, 8.88], "Ge34": [6.91, 6.49, 1.13], "Ge44": [5.31, 7.47, 7.06], "Ge45": [5.49, 5.41, 4.04], "Se57": [4.87, 2.87, 11.35], "Se59": [5.83, 8.1, 13.52], "Se63": [9.11, 10.25, 13.66], "Se71": [6.02, 5.84, 9.66], "Se78": [4.32, 8.89, 5.5], "Se79": [3.66, 13.87, 10.49], "Se82": [9.23, 6.46, 0.62], "Se85": [5.57, 5.18, 6.35], "Se88": [3.2, 5.22, 3.49], "Se89": [8.88, 7.34, 11.05], "Se93": [6.46, 3.52, 3.01], "Se99": [6.44, 7.4, 3.24], "Se100": [10.51, 9.07, 5.16]}}, {"charge": "0", "unpaired_electrons": 0, "lowest_of_the_charges_tried_at_fermi_levels": "above 0.26 eV", "unpaired_electrons_tried_in_either_method": [0], "starts": {"HSE06": 2, "r²SCAN": 4}, "largest_force_ev_per_angstrom": 0.02}], "converged_relaxations_on_16_vcpus": {"HSE06": {"count": 10, "median_seconds": 490, "longest_seconds": 700}, "r²SCAN": {"count": 38, "median_seconds": 96, "longest_seconds": 203}}}